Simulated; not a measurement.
{"formula": "ZrO2", "space_group": "P4_2/nmc", "property": "phonon spectrum", "method": {"name": "harmonic phonons by finite displacements in r²SCAN", "program": "The DFT code for the forces and phonopy 4.13 for the interpolation, with our own scripts for the force constants and sums", "known_error": "In our tests of r²SCAN on insulators without moments, the highest optical frequency at Γ, without any longitudinal shift, was typically 1.3% from the measured one (91 crystals) and the entropy at 298 K 1.2% (62), with nine in ten within about 6 and 4%, but one soft polar mode was 30% too low."}, "notes": ["The force constants are from frozen waves at 10 distinct wavevectors, on a superlattice that is at least 14 Å across.", "The LO–TO splitting is from Born charges and ε∞ found by perturbation theory with r²SCAN.", "The optical frequencies at Γ are without the shift of the longitudinal modes.", "The sums over the modes are given whether or not the crystal survives to each temperature, and leave out anharmonicity and thermal expansion.", "An instability between the calculated wavevectors could be missed, as could a weak one to a uniform strain.", "The Debye temperature is that of a Debye spectrum with the same mean frequency, and can lie far from the usual one, which rests on the sound waves.", "The dispersion's lines are in the reciprocal axes of the conventional cell, and run from Γ up to the wave that doubles the primitive cell. A point with * is interpolated, which is least sure for the lowest branches, and can make a real mode imaginary. At ζ = 0 the longitudinal modes have their shift for that direction.", "The remaining notes are on the crystal's structure and ground state.", "The gap in r²SCAN is typically 20 to 30% too narrow, by our tests."], "structure": {"origin_choice": 2, "cell": {"a": 3.601, "c": 5.228}, "sites": [["Zr", "2a", 0.75, 0.25, 0.75], ["O", "4d", 0.25, 0.25, 0.0532]], "relaxed_in": "r²SCAN", "starting_structure": "a calculated one from the Materials Project"}, "values": {"has_imaginary_modes": false, "highest_frequency_cm-1": 745, "optical_frequencies_at_gamma_cm-1": [102, 102, 136, 136, 300, 301, 332, 439, 439, 440, 440, 598, 643, 643, 647], "highest_longitudinal_frequency_at_gamma_cm-1": 745, "frequencies_at_zone_boundary_cm-1": {"Z": [46, 46, 88, 88, 144, 144, 216, 216, 400, 400, 470, 470, 489, 489, 643, 643, 651, 651], "A": [99, 99, 152, 152, 246, 246, 246, 246, 294, 294, 476, 476, 476, 476, 599, 599, 702, 702], "X": [110, 110, 148, 148, 250, 250, 288, 288, 331, 331, 392, 392, 558, 558, 562, 562, 694, 694], "M": [111, 111, 174, 174, 188, 188, 201, 201, 276, 276, 435, 435, 545, 545, 579, 579, 713, 713], "R": [116, 116, 154, 154, 254, 254, 321, 321, 347, 347, 446, 446, 524, 524, 560, 560, 677, 677]}, "dispersion_cm-1": {"(ζ, 0, 0)": {"ζ = 0": [0, 0, 0, 102, 136, 136, 227, 300, 301, 332, 439, 440, 440, 598, 643, 643, 647, 745], "ζ = 1/8*": [32, 50, 87, 134, 135, 160, 230, 295, 302, 331, 432, 441, 447, 594, 609, 639, 671, 740], "ζ = 1/4*": [70, 78, 129, 152, 204, 204, 238, 281, 316, 327, 410, 437, 473, 574, 584, 625, 684, 726], "ζ = 3/8*": [97, 109, 121, 172, 236, 247, 272, 273, 314, 352, 376, 421, 513, 558, 573, 598, 688, 708], "ζ = 1/2": [110, 110, 148, 148, 250, 250, 288, 288, 331, 331, 392, 392, 558, 558, 562, 562, 694, 694]}, "(ζ, ζ, 0)": {"ζ = 0": [0, 0, 0, 102, 136, 136, 227, 300, 301, 332, 439, 440, 440, 598, 643, 643, 647, 745], "ζ = 1/8*": [45, 49, 136, 142, 146, 170, 219, 289, 302, 329, 431, 432, 459, 591, 594, 633, 680, 740], "ζ = 1/4": [92, 97, 160, 191, 195, 210, 218, 257, 313, 336, 367, 417, 514, 562, 574, 609, 698, 732], "ζ = 3/8*": [114, 122, 164, 182, 201, 201, 210, 255, 256, 293, 405, 423, 552, 553, 564, 587, 708, 720], "ζ = 1/2": [111, 111, 174, 174, 188, 188, 201, 201, 276, 276, 435, 435, 545, 545, 579, 579, 713, 713]}, "(0, 0, ζ)": {"ζ = 0": [0, 0, 0, 102, 102, 136, 136, 300, 301, 439, 439, 440, 440, 598, 643, 643, 647, 649], "ζ = 1/8*": [15, 15, 57, 103, 103, 136, 136, 296, 321, 428, 428, 449, 449, 590, 644, 644, 648, 650], "ζ = 1/4*": [22, 22, 104, 104, 115, 137, 137, 280, 372, 415, 415, 459, 459, 569, 644, 644, 649, 651], "ζ = 3/8*": [35, 35, 97, 97, 141, 141, 169, 254, 404, 404, 432, 467, 467, 535, 643, 643, 650, 652], "ζ = 1/2": [46, 46, 88, 88, 144, 144, 216, 216, 400, 400, 470, 470, 489, 489, 643, 643, 651, 651]}}, "density_of_states": {"bin_width_cm-1": 40, "percent_of_modes": [0, 2, 7, 8, 9, 9, 8, 6, 4, 4, 8, 4, 4, 6, 8, 3, 1, 9, 1]}, "mean_frequency_cm-1": 367, "mean_frequency_by_element_cm-1": {"Zr": 211, "O": 445}, "debye_temperature_of_the_mean_frequency_K": 704, "widest_gap_cm-1": 0, "zero_point_energy_meV_per_atom": 68.2, "vibrational_free_energy_meV_per_atom": {"50 K": 68, "100 K": 67, "200 K": 59, "298 K": 43, "600 K": -40, "1000 K": -206}, "vibrational_entropy_J_per_K_mol_atoms": {"50 K": 1.0, "100 K": 4.2, "200 K": 11.8, "298 K": 18.5, "600 K": 33.4, "1000 K": 45.5}, "isochoric_heat_capacity_J_per_K_mol_atoms": {"50 K": 2.4, "100 K": 7.4, "200 K": 14.8, "298 K": 18.8, "600 K": 23.1, "1000 K": 24.2}, "isochoric_specific_heat_at_298_K_J_per_g_K": 0.459, "mean_on_site_force_constant_N_per_m": {"Zr": 319, "O": 216}, "rms_displacement_along_one_axis_at_298_K_Å": {"Zr": 0.066, "O": 0.081}, "rms_displacement_along_one_axis_at_0_K_Å": {"Zr": 0.034, "O": 0.055}, "rms_displacement_by_axis_at_298_K_Å": {"Zr": {"c": 0.064, "perpendicular to c": 0.066}, "O": {"c": 0.072, "perpendicular to c": 0.085}}}, "measured": ["Measured: heat capacity 51.6 J/(mol K) (tetragonal, ceramic, 298 K).", "Measured: highest zone-centre phonon 648 cm⁻¹ (tetragonal, powder, Raman spectroscopy).", "Measured on ZrO2 (phase not stated): standard entropy 12.1 cal/(mol K) (298 K, nonstoichiometric compound).", "Measured on ZrO2 (phase not stated): standard entropy 50.4 J/(mol K) (298 K).", "Measured on ZrO2 (baddeleyite, P21/c): standard entropy 50.3 J/(mol K), or 16.8 J/(K·mol of atoms) (298 K).", "Measured on ZrO2 (fluorite, Fm-3m): zone-centre LO phonon 680 cm⁻¹."], "ground_state": {"method": "r²SCAN", "program": "dft", "energy_above_hull_meV_per_atom": 27, "magnetic_order": "none"}, "notes_on_the_results": {"notes": ["The zone's boundary is listed only where a wave doubles the cell. The softest mode there has 88% of its kinetic energy on Zr and 12% on O, and moves the atoms mostly perpendicular to c. Zr moves furthest.", "The spectrum has no gap wider than 6 cm⁻¹.", "The remaining notes are on the crystal's structure and ground state.", "The crystal lies 27 meV per atom above another structure of this formula, a measured one (COD 2300296) in space group P2_1/c."]}, "run_times": {"this_property": ["r²SCAN single point, 17 runs: from 7 s (6 atoms, 256 k-points) to 60 s (12 atoms, 128 k-points) on 4 vCPUs, summing to 11 min.", "r²SCAN single point, 17 runs (24 atoms, 64 k-points): 8 to 27 s each on 16 vCPUs, summing to 5.1 min.", "r²SCAN DFPT permittivity and Born charges with their ground state (6 atoms, 150 k-points, 600-point k-mesh for the field's response in a reduced basis): 32 s on 4 vCPUs (AMD EPYC).", "phonopy, phonon spectrum and thermal properties from given force constants (6 atoms): 2 s on 4 vCPUs (AMD EPYC).", "phonopy, phonon density of states from given force constants (6 atoms): 2 s on 4 vCPUs (AMD EPYC).", "phonopy, phonon dispersion from given force constants (6 atoms): 2 s on 4 vCPUs (AMD EPYC).", "Together these used 2.1 vCPU-hours."]}}